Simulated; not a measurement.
{"formula": "MgRhF6", "space_group": "R-3", "property": "lattice thermal conductivity", "of": {"temperature_K": 600}, "method": {"name": "the phonons' Boltzmann equation with three-phonon, four-phonon and isotope scattering but none by spins, and wave-like tunnelling between branches, on forces from r²SCAN", "program": "The DFT code, phono3py 4.13 and FourPhonon 1.3, with our own scripts for the force constants", "known_error": "Our test against measurement left out runs that failed such a check."}, "notes": ["The crystal is taken as perfectly ordered, and any mixing of its elements on one kind of site, as in a solid solution, would usually lower the conductivity, and greatly if their masses differ widely.", "The forces are those of the ferromagnetic state that was calculated, at 0 K. Heat that the spins carry is left out, and so is their scattering of phonons. That scattering would lower the lattice's part, above all where the spins are disordered. In our test at 300 K, MnF₂, MnO and MnTe, and NiO and Fe₂O₃ with a U, came out at 0.7 to 1.4 times their measured conductivities, but Cr₂O₃ at 3.4 times.", "Wavevectors q are in the reciprocal axes of the conventional cell.", "The remaining notes are on the crystal's structure and ground state.", "r²SCAN can choose the wrong magnetic order, or give one to a crystal that really has none."], "caution": "Some of these results are doubtful; see the notes after them.", "values": {"conductivity_W_per_m_K": null}, "structure": {"cell": {"a": 4.995, "c": 13.551}, "sites": [["Mg", "3a", 0, 0, 0], ["Rh", "3b", 0, 0, 0.5], ["F", "18f", 0.0089, 0.3706, 0.2491]], "relaxed_in": "r²SCAN", "starting_structure": "a calculated one from the Materials Project"}, "ground_state": {"method": "r²SCAN", "program": "dft", "energy_above_hull_meV_per_atom": 0, "magnetic_order": "ferromagnetic", "kind_of_order_is_decided_in_this_method": false}, "notes_on_the_results": {"notes": ["The conductivity isn't settled, since the fitted force constants miss the cubic forces by 27.5%, where the limit is 25%. That is a failure of the fit, which in a magnet or a metal can come of the electrons changing their state as the atoms move.", "The solution itself came to 3.68 W/(m K), as a mean over directions. That and the figures below may be far off, and count as no values. The force constants were fitted to the forces in 170 randomly displaced supercells, with Born charges found by perturbation theory with PBEsol+U, on the crystal as relaxed in that, with a U of 3.5 eV on Rh.", "By direction, the solution came to 3.26 W/(m K) in the plane of a and b, and 4.51 along c.", "The heat capacity is 3.21 MJ/(m³ K). In displacements as large as classical thermal motion's, the cubic forces are 25% of the harmonic ones. The strongest bonds set that figure, which says little of a loosely held atom. Over all the modes, most of which carry little heat, the phonons' widths are on average 5.9% of their frequencies. Four-phonon collisions make 18% of the scattering of those that carry the heat.", "Half of the heat is carried by phonons below 68 cm⁻¹, and nine tenths below 239, in a spectrum that reaches 674 and whose widest gap runs from 521 to 559. Half is carried by free paths of over 11 nm, in modes that hold 1.9% of the heat capacity. Half is carried by phonons that are faster than 3.1 km/s, and half by those that live longer than 3.4 ps. These medians follow whichever modes still carry the heat, so more scattering can raise them.", "By frequency, in steps of 50 cm⁻¹ from zero, the shares of the heat are 30, 48, 8, 2, 3, 3 and 2%, with 4% above 350. By branch, counted from the lowest at each wavevector, the first 6 carry 38, 28, 17, 1, 1 and 3%, and the other 18 together 12%.", "These are the 8 modes with the largest shares of the heat on this mesh of 1,089 wavevectors, each with its number of equivalent wavevectors, its frequency, speed and lifetime, and their joint share: branch 1 at q = (1/11, 0, 0), ×6, 20 cm⁻¹, 4.0 km/s, 22 ps, 4.1%; branch 2 at q = (1/11, 0, 0), ×6, 21 cm⁻¹, 3.5 km/s, 18 ps, 2.6%; branch 3 at q = (1/11, 0, 0), ×6, 32 cm⁻¹, 5.2 km/s, 7.5 ps, 2.4%; branch 3 at q = (0, 0, 1/3), ×2, 40 cm⁻¹, 4.8 km/s, 15 ps, 1.9%; branch 2 at q = (0, 1/11, 1/3), ×6, 28 cm⁻¹, 3.4 km/s, 11 ps, 1.5%; branch 1 at q = (0, 1/11, 1/3), ×6, 26 cm⁻¹, 3.1 km/s, 13 ps, 1.5%; branch 3 at q = (1/11, 0, 1/3), ×6, 50 cm⁻¹, 4.6 km/s, 5.4 ps, 1.4%; branch 1 at q = (1/11, 0, 1/3), ×6, 24 cm⁻¹, 2.3 km/s, 18 ps, 1.1%. The modes nearest Γ also stand for the longer waves that the mesh misses, so their shares, and those of the lowest frequencies, depend on the mesh. The four-phonon rates are sampled at random, so the lifetime and share of a mode that is scattered mostly that way can be far off.", "It would be 19% higher without four-phonon scattering, the same with one isotope of each element, and the same by relaxation times. Tunnelling between modes gives 15% of it, or 0.56 W/(m K), which is left out of the shares of the heat above. Our own correction for the longest sound waves, which phono3py's mesh samples poorly, gives 7% of the conductivity. In grains of 100 nm, whose walls scatter every phonon, it is 3.22 W/(m K), or 88% as much. Of the heat in those grains, tunnelling aside, half is carried below 75 cm⁻¹ and nine tenths below 272, and the lowest three branches carry 81%. With the bulk crystal's tunnelling, the conductivity within such a grain is 2.88 W/(m K) along a, 2.88 along b and 3.90 along c. Tunnelling isn't calculated again for the mean values without four-phonon scattering, with one isotope of each element and in grains, but is held at 0.56 W/(m K).", "By the fitted force constants, the lowest optical mode at Γ is 135 cm⁻¹, with 100% of its kinetic energy on F; and the lowest mode of the waves that double the cell, at q = (0, 1/2, 1), is 75 cm⁻¹, with 49% of its kinetic energy on Rh, 41% on F and 11% on Mg.", "At 600 K its phonons are strongly damped. Heat then also shifts their frequencies, which is left out, and can change the value by a third or more.", "A separate calculation of its harmonic spectrum, by frozen waves, found no imaginary mode at its own wavevectors.", "The remaining notes are on the crystal's structure and ground state.", "The magnetic order is undecided, since the lowest states are too close to rank with confidence.", "The gap depends on the order: in r²SCAN and on the same k-points, another state, with opposed spins and no net moment, has a gap that is 0.11 eV wider.", "Without a U, the gap in r²SCAN of a compound with moments on an open d shell can be several times too narrow.", "The ground state leaves out spin–orbit coupling, which is strong on Rh, and can change or remove the moments, and with them the order and any gap."]}, "run_times": {"this_property": ["Drawing of randomly displaced supercells: 2 s on 4 vCPUs (AMD EPYC).", "r²SCAN single point, 174 runs (spin-polarised): from 22 s (24 atoms, 50 k-points) to 4.8 min (40 atoms, 45 k-points) on 16 vCPUs, summing to 3.0 h.", "PBEsol+U single point, 5 runs (8 atoms, spin-polarised): from 6 s (98 k-points) to 12 s (432 k-points) on 4 vCPUs (AMD EPYC), summing to 36 s.", "PBEsol+U search for the lowest filling of the orbitals, 2 runs (8 atoms, 3×3×3 k-mesh, spin-polarised, light settings): 3 to 15 s each on 4 vCPUs (AMD EPYC).", "PBEsol+U relaxation (8 atoms, 98 k-points, spin-polarised, 7 steps): 12 s on 4 vCPUs (AMD EPYC).", "PBEsol+U single point with band energies (8 atoms, 432 k-points, bands at 247 k-points, spin-polarised): 10 s on 16 vCPUs (AMD EPYC).", "PBEsol+U single point with band energies (8 atoms, 432 k-points, bands at 40 k-points, spin-polarised): 12 s on 4 vCPUs (AMD EPYC).", "PBEsol+U DFPT permittivity and Born charges with their ground state (8 atoms, 6×6×6 k-mesh, 6×6×6 k-mesh for the field's response in a reduced basis, 8×8×8 k-mesh for the sum of the electric susceptibility, spin-polarised): 84 s on 16 vCPUs (AMD EPYC).", "phono3py and FourPhonon, phonon Boltzmann transport with three-phonon scattering and randomly sampled four-phonon processes, after a fit of force constants to given forces (8 atoms, 1,089 three-phonon q-points): 3.3 min on 16 vCPUs (AMD EPYC).", "Together these used 50 vCPU-hours."]}}